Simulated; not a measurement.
{"formula": "Ca2Rh4PdSb3", "space_group": "P-4m2", "property": "Mössbauer parameters", "of": {"nucleus": "121Sb"}, "method": {"name": "r²SCAN", "program": "dft", "known_error": "In our tests its isomer shifts missed 16 measured ones by 0.5 mm/s on average, and its quadrupole couplings missed 83 measured ones of various elements, three of them Sb's, by 10% in the median."}, "notes": ["The parameters are for atoms at rest. Velocities are for the γ ray of 37.13 keV. The coupling is eQVzz, for the ground level's tabulated quadrupole moment Q of −543 mb (Stone, IAEA, INDC(NDS)-0833, 2021). A site's number counts its element's sites in the structure's order.", "The isomer shift is against InSb, from the density at the nucleus by a straight line that is fitted to the measured shifts of 16 sites. In our tests that line put InSb itself at +0.47 mm/s, and not at zero. How well it ranks similar crystals hasn't been tested.", "Spin–orbit coupling is left out, which can move the gradients at and beside Sb. In our tests it moved some heavy elements' by next to nothing, and Bi's in Bi₂Se₃ by over half."], "values": {"sites": {"Sb1": {"isomer_shift_mm_per_s": 1.19, "quadrupole_coupling_mm_per_s": 3.39, "Vzz_1e21_V_per_m2": -7.73, "asymmetry": 0, "Vzz_axis": "along c"}, "Sb2": {"isomer_shift_mm_per_s": 2.08, "quadrupole_coupling_mm_per_s": 5.36, "Vzz_1e21_V_per_m2": -12.2, "asymmetry": 0.17, "Vzz_axis": "along c (towards a neighbouring Rh)"}}, "mean_isomer_shift_mm_per_s": 1.79}, "structure": {"cell": {"a": 4.263, "c": 11.142}, "sites": [["Ca", "2g", 0, 0.5, 0.2632], ["Rh", "1a", 0, 0, 0], ["Rh", "1b", 0.5, 0.5, 0], ["Rh", "2g", 0, 0.5, 0.6394], ["Pd", "1c", 0.5, 0.5, 0.5], ["Sb", "1d", 0, 0, 0.5], ["Sb", "2g", 0, 0.5, 0.8658]], "relaxed_in": "r²SCAN", "starting_structure": "a calculated one from the Alexandria database"}, "ground_state": {"method": "r²SCAN", "program": "dft", "energy_above_hull_meV_per_atom": 54, "magnetic_order": "none"}, "notes_on_the_results": {"notes": ["By Löwdin's projections, Sb1's valence shell holds 1.56 s and 3.40 p electrons, of which the p orbital along the axis of Vzz holds 1.18 electrons, and the two across it 1.11 each on average; Sb2's valence shell holds 1.51 s and 3.46 p electrons, of which the p orbital along the axis of Vzz holds 1.17 electrons, and the two across it 1.15 each on average. These counts move charge from anions to cations, so they compare only between sites with like neighbours, and to about 0.03 electron. In our tests an imbalance of under 0.2 electron followed the gradient poorly. In a few test crystals an s electron was worth about −19 mm/s of shift, and a p electron +1."]}, "run_times": {"this_property": ["r²SCAN single point with electric field gradients, 2 runs (10 atoms): 18 s (968 k-points) and 29 s (1,960 k-points) on 16 vCPUs (AMD EPYC).", "r²SCAN single point (10 atoms, 432 k-points): 49 s on 4 vCPUs (AMD EPYC).", "Together these used 16 vCPU-minutes."]}}